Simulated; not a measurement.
{"formula": "Y2ScCrS6", "space_group": "P2_1/c", "property": "a calculation that gave no result", "of": {"calculation": "the electrons' response", "settings": {"functional": "hse06"}}, "method": {"name": "the electrons' response in HSE06, for the crystal as relaxed in r²SCAN", "program": "dft"}, "notes": ["The remaining notes are on the crystal's structure and ground state.", "r²SCAN can choose the wrong magnetic order, or give one to a crystal that really has none."], "caution": "The crystal's structure or ground state is in some doubt; see the notes after the results.", "structure": {"cell": {"a": 6.299, "b": 6.89, "c": 11.112, "beta": 123.37}, "sites": [["Y", "4e", 0.2931, 0.1009, 0.7538], ["Sc", "2a", 0, 0, 0], ["Cr", "2d", 0.5, 0, 0.5], ["S", "4e", 0.1251, 0.0384, 0.2591], ["S", "4e", 0.2491, 0.6801, 0.0642], ["S", "4e", 0.3929, 0.1928, 0.0634]], "relaxed_in": "r²SCAN", "starting_structure": "a calculated one from the Alexandria database"}, "ground_state": {"method": "r²SCAN", "program": "dft", "energy_above_hull_meV_per_atom": 18, "magnetic_order": "antiferromagnetic"}, "notes_on_the_results": {"notes": ["It was stopped before it finished.", "The remaining notes are on the crystal's structure and ground state.", "Without a U, the gap in r²SCAN of a compound with moments on an open d shell can be several times too narrow."]}, "run_times": {"this_calculation": ["HSE06 single point (40 atoms, 12 k-points, spin-polarised): 92 s on 16 vCPUs (AMD EPYC).", "HSE06 DFPT permittivity and Born charges with their ground state, unfinished (40 atoms, 12 k-points, spin-polarised): 10 h on 32 vCPUs (Intel Xeon).", "Together these used 320 vCPU-hours."]}}